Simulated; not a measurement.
{"formula": "MgMn2O4", "space_group": "I4_1/a", "property": "electric field gradients and quadrupole couplings", "method": {"name": "r²SCAN+U (U = 1.7 eV on Mn)", "program": "dft", "known_error": "In our tests on 74 crystals, none a known magnet or with a U, 83 quadrupole couplings lay typically 10% from the measured ones, but small ones can be far off, and in four salts with nearly degenerate d orbitals Fe's Mössbauer splittings were mostly 1.6 to 3 times too large."}, "notes": ["The gradients are for atoms at rest. Vzz is the tensor's principal value of largest size. A coupling is the size of eQVzz/h, for the isotope's tabulated quadrupole moment Q (Stone, IAEA, INDC(NDS)-0833, 2021).", "The gradients are those of the magnetic state, whose order, uneven filling of the orbitals or slight distortion can give a site a gradient or an asymmetry that the structure's symmetry forbids. Where it makes a site's atoms differ, the largest is given. An NQR line leaves out the hyperfine field of that order, which would split it.", "The remaining notes are on the crystal's structure and ground state.", "In our tests on oxides, the gap in r²SCAN with a U missed measured ones by 0.5 eV on average, and was about as often too wide as too narrow.", "r²SCAN+U can choose the wrong magnetic order, or give one to a crystal that really has none."], "caution": "The crystal's structure or ground state is in some doubt; see the notes after the results.", "values": {"sites": {"Mg": {"Vzz_1e21_V_per_m2": 0.028, "asymmetry": 0.0, "isotope": "25Mg", "quadrupole_coupling_size_MHz": 0.136, "highest_NQR_line_MHz": 0.041}, "Mn": {"Vzz_1e21_V_per_m2": -2.22, "asymmetry": 0.78, "Vzz_axis": "at 74° to its shortest bond (to O)", "isotope": "55Mn", "quadrupole_coupling_size_MHz": 17.8, "highest_NQR_line_MHz": 4.87}, "O": {"Vzz_1e21_V_per_m2": -3.31, "asymmetry": 0.54, "isotope": "17O", "quadrupole_coupling_size_MHz": 2.05, "highest_NQR_line_MHz": 0.585}}}, "structure": {"origin_choice": 2, "cell": {"a": 6.098, "c": 8.138}, "sites": [["Mg", "4a", 0, 0.25, 0.125], ["Mn", "8d", 0, 0, 0.5], ["O", "16f", 0.0294, 0.0146, 0.7343]], "relaxed_in": "r²SCAN+U (U = 1.7 eV on Mn)", "starting_structure": "a calculated one from the Materials Project"}, "ground_state": {"method": "r²SCAN+U", "program": "dft", "energy_above_hull_meV_per_atom": 18, "magnetic_order": "antiferromagnetic"}, "notes_on_the_results": {"notes": ["By Löwdin's projections, Mn's d orbitals hold 5.05 electrons, and dxy + dx²−y² − (dxz + dyz)/2 − dz² is −0.35, with z along the axis of Vzz. These counts move charge from anions to cations, so they compare only between sites with like neighbours, and to about 0.03 electron. A positive imbalance makes Vzz more positive, but uneven p orbitals, which aren't counted, often outweigh it.", "The remaining notes are on the crystal's structure and ground state.", "The crystal lies 18 meV per atom above another structure of this formula, a measured one (COD 1528844) in space group I4_1/amd.", "In rougher runs, whose k-points may differ, another magnetic order lies only 0.8 meV per Mn below the one that is given, and has a gap in r²SCAN+U that is about 0.4 eV wider.", "The electrons with a U may settle in several states, and this is the lowest that a search found in this cell."]}, "run_times": {"this_property": ["r²SCAN+U single point with electric field gradients (14 atoms, 288 k-points, spin-polarised): 18 s on 16 vCPUs (AMD EPYC).", "r²SCAN+U single point (14 atoms, 288 k-points, spin-polarised): 25 s on 16 vCPUs (AMD EPYC).", "Together these used 11 vCPU-minutes."]}}